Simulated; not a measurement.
{"formula": "Rb6HgS4", "space_group": "P6_3mc", "property": "dielectric response", "method": {"name": "r²SCAN perturbation theory for the field, and r²SCAN+rVV10 finite displacements for the vibrations, at 0 K", "program": "dft", "known_error": "In our tests against measurements, in r²SCAN, electronic permittivities of main-group and closed-shell compounds were typically 4% too high (65 crystals), and static ones under 20 were 4% off (85, mostly measured at room temperature)."}, "notes": ["The indices and the reflectance, at normal incidence, hold well below the gap and above the vibrations, and the polarisability is by Clausius and Mossotti's relation. A single permittivity is a mean over directions, and the single index and the reflectance follow from the mean electronic permittivity. The principal indices are listed lowest first, and the birefringence is their spread.", "Tensors have x along a and y in the plane of a and b, and a Born tensor is that of the atom at its site's listed position, with a row for each direction of the field. An element's sites are numbered in the structure's order.", "The listed frequencies are harmonic, at Γ and transverse, with each degenerate set given once. Stability away from Γ wasn't calculated.", "The static permittivity is for a cell that keeps its shape, so it leaves out any part from a piezoelectric strain.", "The values leave out spin–orbit coupling.", "The remaining notes are on the crystal's structure and ground state.", "The gap in r²SCAN+rVV10 is typically 20 to 30% too narrow, by our tests."], "values": {"static_permittivity": 7.51, "electronic_permittivity": 3.63, "ionic_permittivity": 3.88, "refractive_index": 1.9, "principal_refractive_indices": [1.899, 1.899, 1.916], "birefringence": 0.017, "reflectance_below_the_gap": 0.097, "electronic_polarisability_Å3_per_formula_unit": 40.7, "static_permittivity_tensor": [[7.39, 0, 0], [0, 7.39, 0], [0, 0, 7.75]], "electronic_permittivity_tensor": [[3.61, 0, 0], [0, 3.61, 0], [0, 0, 3.67]], "born_charges_e": [{"site": "Rb1", "mean": 1.1, "tensor": [[1.04, 0.15, -0.07], [0.15, 1.22, 0.04], [-0.16, 0.1, 1.03]]}, {"site": "Rb2", "mean": 1.08, "tensor": [[1.18, -0.28, -0.15], [-0.28, 0.86, 0.08], [-0.07, 0.04, 1.21]]}, {"site": "Hg", "mean": 1.93, "tensor": [[1.91, 0, 0], [0, 1.91, 0], [0, 0, 1.98]]}, {"site": "S1", "mean": -2.06, "tensor": [[-1.72, 0, 0], [0, -1.72, 0], [0, 0, -2.74]]}, {"site": "S2", "mean": -2.14, "tensor": [[-2.32, 0.18, -0.26], [0.18, -2.11, 0.15], [-0.24, 0.14, -1.98]]}], "infrared_active_frequencies_cm-1": [47, 55, 55, 72, 74, 78, 81, 86, 87, 104, 145, 151, 156, 169, 209, 214, 249], "permittivity_that_each_adds": [0.03, 0.01, 0.13, 0.03, 0.02, 0.0, 0.15, 0.0, 0.02, 0.01, 0.52, 1.24, 1.31, 0.0, 0.09, 0.33, 0.0], "other_optical_frequencies_cm-1": [42, 44, 49, 56, 64, 64, 65, 70, 70, 73, 77, 79, 82, 97, 102, 102, 146, 157, 157, 160, 161, 176, 210, 210, 250], "highest_polar_longitudinal_frequency_cm-1": 249}, "structure": {"cell": {"a": 10.343, "c": 7.876}, "sites": [["Rb", "6c", 0.1488, 0.8512, 0], ["Rb", "6c", 0.4732, 0.5268, 0.3212], ["Hg", "2b", "1/3", "2/3", 0.6987], ["S", "2b", "1/3", "2/3", 0.0344], ["S", "6c", 0.1937, 0.8063, 0.5999]], "relaxed_in": "r²SCAN+rVV10", "starting_structure": "a calculated one from the Materials Project"}, "ground_state": {"method": "r²SCAN+rVV10", "program": "dft", "energy_above_hull_meV_per_atom": 0, "magnetic_order": "none"}, "notes_on_the_results": {"notes": ["Of the 3.88 that the ions add to the mean permittivity, 1.31 comes from the vibration at 156 cm⁻¹ (kinetic energy 84% S and 16% Rb), 1.24 from that at 151 cm⁻¹ (84% S and 14% Rb) and 0.52 from that at 145 cm⁻¹ (90% S). The lowest vibration that adds 0.1 or more is at 55 cm⁻¹ (78% Rb and 14% Hg), and adds 0.13. The polar vibrations' mean frequency, weighted by what each adds and taken over inverse squares, is 132 cm⁻¹. That leaves out those under 55 cm⁻¹, which together add only 0.04.", "The lowest optical vibration's kinetic energy is 83% Rb and 12% S, and the highest one's 99% S."]}, "run_times": {"this_property": ["r²SCAN+rVV10 finite-difference Γ-point phonons with their ground state (22 atoms, 36 k-points): 2.7 min on 16 vCPUs (AMD EPYC).", "r²SCAN DFPT permittivity and Born charges with their ground state (22 atoms, 36 k-points, further k-points of its own for the field's response): 36 s on 16 vCPUs (AMD EPYC).", "Together these used 53 vCPU-minutes."]}}